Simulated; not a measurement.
{"material": "amorphous SiO₂/largely crystalline HfO₂ with an oxide layer of 75% Pa and 25% V", "family": "dipole layers between amorphous silica and largely crystalline hafnia", "design": {"dopant": "V", "codopant": "Pa", "share": 75}, "added_cations_1e14_per_cm2": {"Pa": 5.44, "V": 1.81}, "method": "Learned potentials made this structure. NEP89 quenched the two films, and PET-MAD relaxed them, and then, with every mass set to 25 u, melted the middle of the stack at 5000 K, held it at 3200 K for 4.5 ps, cooled it to 1400 K in 9 ps and then to 100 K, and relaxed it. r²SCAN at 500 eV (PAW, Γ point, dipole correction) then relaxed it for up to 12 steps, towards 0.12 eV/Å. Atoms tagged 0 stayed where the potentials put them, and those tagged 2 moved as one body. The undoped stacks' and crystalline oxides' values were calculated beforehand in the DFT code, with the same PAW files. A threshold shift is the vacuum step of a blank, which is the same stack with a layer of HfO₂, less this stack's.", "check_against_measurements": "This method missed its check: for six elements, differences between mean shifts were 0.32 V off, where 0.25 was allowed and predicting no change gives 0.44. That supports a large change's direction, and not its size. The other quantities are unchecked. No measured shift was compared for Pa. No measured shift was compared for V.", "limits": "There is no silicon channel, gate metal or fixed charge, and the layer was put at the interface by hand. The potentials have no explicit long-range electrostatics. PET-MAD's energies favour large dipoles more than r²SCAN's do, so it probably exaggerates differences between layers. The slab's free faces can set its gap. The melt's height is fixed by an assumed volume for each oxide, which the added thickness mostly repeats.", "note": "This is one small glass. Its step scatters from glass to glass by 0.6 to 1.2 V, depending on the layer, so only the mean of many is a prediction. A state's shares are as the DFT code divides it among the atoms, and another division would give other shares.", "zero_of_the_shifts": "The blank only adds HfO₂ to HfO₂, which should shift nothing, yet its vacuum step lies 0.26 ± 0.05 V from that of the stack with no layer, for an unknown cause. So the zero of these shifts is unsure by about that much, and those from the blank were mostly more negative than the measured ones.", "threshold_shift_of_all_cells_V": {"mean": -0.267, "standard_error": 0.06, "cells": 127, "mean_from_the_stack_with_no_layer": -0.001}, "r2SCAN": {"vacuum_step_hafnia_less_silica_eV": -0.852, "slab_gap_eV": 2.103, "highest_filled_state_shares": {"O": 0.94, "Si": 0.0, "Hf": 0.04, "Pa": 0.01, "V": 0.01}, "lowest_empty_state_shares": {"O": 0.26, "Si": 0.0, "Hf": 0.02, "Pa": 0.11, "V": 0.61}, "threshold_shift_V": -1.071, "largest_force_left_eV_per_angstrom": 0.111, "dopants": {"Pa": {"effective_coordination_number": 5.16, "oxygen_bond_angstrom": 2.157, "share_of_its_oxygens_on_Si": 0.21, "share_of_its_oxygens_on_Hf": 0.69}, "V": {"effective_coordination_number": 3.84, "oxygen_bond_angstrom": 1.723, "share_of_its_oxygens_on_Si": 0.12, "share_of_its_oxygens_on_Hf": 0.62}}, "Si_O_Si_bridges": 44, "oxygens_on_one_Si": 8, "O_O_bonds": 0}, "structure_from_the_learned_potentials": {"cell_angstrom": [10.5, 10.5, 30.0], "elements": "O O O O O Si O Si O O O O Si O Si O Si O Si O O O O Si O Si Si Si O Si O O O Si O Si Si O Si Si O O Si O O Si O Si O O O O O O O Si Si O O O O Si O O O O O O Si O O Si O O O O Hf O Hf Hf Hf Hf O O O O O O O Hf O O O O O O Hf O Hf Hf O O O O O O Hf O O O O Hf O Hf O O O Hf O Hf O O O O Hf O O O O O Hf Hf Hf O O Hf Hf O O Hf O Hf Hf Hf O O Pa O Pa O O Pa O O O Pa O V V O Pa O O O O O O O Pa O O O", "tags": "1110100010101001100111111110100100011111110100100011001110100000010000101121112222212122212111212212111121221121212122222211221222121111121121121111111111111111111111111111", "positions_angstrom": [[5.522, 1.146, 10.593], [2.39, 7.77, 10.023], [6.692, 8.075, 11.802], [7.817, 4.798, 8.11], [9.21, 4.993, 10.275], [1.522, 1.25, 6.359], [5.402, 3.393, 7.853], [4.64, 0.647, 6.49], [9.558, 8.398, 17.187], [2.52, 8.545, 5.539], [4.047, 4.599, 9.945], [1.077, 5.396, 6.84], [4.977, 0.006, 9.521], [9.558, 6.74, 8.071], [8.636, 4.002, 6.954], [9.477, 0.988, 9.442], [2.867, 7.932, 11.566], [3.071, 0.876, 6.245], [10.462, 2.067, 8.713], [4.174, 8.844, 11.891], [8.665, 0.031, 15.78], [7.498, 6.894, 9.606], [5.844, 9.738, 13.693], [8.622, 4.196, 11.578], [2.596, 7.93, 21.035], [0.694, 9.659, 13.017], [5.47, 8.428, 12.798], [1.106, 8.886, 6.257], [8.321, 5.34, 12.676], [4.436, 5.568, 5.858], [0.708, 10.421, 5.796], [0.738, 2.795, 9.909], [4.964, 9.688, 5.857], [10.241, 6.297, 6.652], [1.336, 2.779, 5.754], [5.54, 0.765, 14.195], [3.336, 4.904, 11.4], [8.59, 9.136, 10.233], [6.688, 1.756, 11.589], [9.147, 0.061, 10.748], [3.359, 6.44, 11.947], [1.644, 8.488, 12.432], [2.011, 4.146, 6.386], [10.4, 10.329, 11.754], [1.316, 8.785, 7.883], [4.153, 4.334, 8.338], [1.789, 2.421, 12.43], [5.995, 3.208, 6.329], [0.04, 7.7, 5.874], [4.352, 5.691, 7.479], [10.319, 9.03, 14.227], [6.745, 5.089, 18.512], [7.597, 3.036, 6.223], [9.241, 5.176, 5.984], [3.377, 10.06, 9.581], [0.899, 3.287, 11.422], [7.181, 8.331, 10.279], [9.753, 3.099, 7.695], [2.466, 0.402, 21.08], [5.626, 4.54, 5.464], [3.855, 8.33, 7.778], [4.02, 8.399, 6.148], [4.667, 7.1, 5.412], [5.421, 1.825, 5.725], [1.115, 1.322, 7.904], [6.008, 9.235, 9.581], [2.792, 3.655, 7.739], [5.012, 0.698, 8.075], [2.661, 8.774, 8.8], [3.067, 4.83, 5.344], [1.74, 4.663, 11.289], [8.626, 5.834, 9.04], [5.774, 8.599, 21.022], [6.677, 5.149, 14.797], [2.194, 1.989, 24.655], [7.815, 2.9, 19.623], [4.061, 9.34, 20.568], [4.118, 5.218, 18.702], [7.443, 8.386, 24.228], [2.192, 5.8, 23.132], [0.443, 8.388, 24.23], [0.443, 3.136, 24.23], [7.444, 6.913, 22.84], [8.973, 0.424, 20.915], [0.442, 9.638, 22.645], [9.658, 5.179, 18.135], [0.444, 1.665, 22.84], [5.694, 7.242, 24.654], [0.444, 4.388, 22.647], [2.215, 2.191, 14.302], [9.191, 9.68, 24.601], [2.874, 1.739, 17.057], [4.348, 6.361, 16.293], [9.13, 8.189, 20.477], [9.192, 1.989, 24.654], [0.498, 6.828, 19.514], [3.944, 8.386, 24.231], [7.442, 1.664, 22.84], [7.238, 4.545, 20.489], [5.692, 5.8, 23.132], [7.284, 6.884, 16.694], [4.242, 7.729, 19.162], [5.677, 5.806, 21.011], [7.207, 7.836, 18.919], [2.193, 7.24, 24.656], [0.976, 9.646, 19.38], [5.692, 0.551, 23.129], [9.193, 7.24, 24.655], [7.538, 2.698, 15.313], [2.079, 5.278, 20.91], [3.941, 4.386, 22.649], [8.959, 1.422, 19.153], [7.442, 9.637, 22.644], [3.452, 3.68, 17.55], [3.941, 9.636, 22.646], [5.6, 3.23, 20.847], [2.19, 9.681, 24.604], [2.192, 0.551, 23.13], [0.443, 6.914, 22.841], [9.193, 0.552, 23.129], [5.693, 1.99, 24.654], [5.692, 4.432, 24.606], [5.493, 0.602, 20.822], [9.098, 5.354, 20.806], [7.443, 3.136, 24.23], [3.943, 1.664, 22.841], [4.986, 3.776, 16.213], [3.942, 6.913, 22.844], [7.441, 4.387, 22.647], [2.19, 4.431, 24.607], [9.131, 7.064, 18.628], [9.193, 5.801, 23.131], [7.494, 9.374, 20.402], [3.297, 2.679, 19.564], [3.783, 0.0, 18.877], [0.01, 3.854, 16.589], [5.545, 6.787, 17.936], [9.192, 4.43, 24.603], [1.489, 4.114, 17.98], [0.394, 4.731, 19.907], [5.693, 9.682, 24.603], [3.784, 6.201, 20.431], [0.646, 8.402, 20.797], [3.943, 3.136, 24.231], [0.198, 2.628, 19.902], [6.081, 1.81, 13.097], [0.254, 10.22, 15.985], [1.473, 0.27, 13.92], [1.712, 1.123, 19.288], [5.386, 8.752, 16.942], [9.408, 5.073, 15.36], [4.119, 0.002, 16.769], [7.324, 3.245, 11.265], [2.622, 4.027, 15.325], [6.011, 0.623, 15.761], [4.414, 5.319, 14.572], [7.946, 0.748, 11.582], [8.183, 5.843, 14.358], [4.964, 2.056, 19.914], [2.238, 9.585, 16.439], [7.538, 8.913, 16.343], [3.959, 1.095, 14.494], [5.472, 2.234, 18.285], [7.677, 10.457, 18.619], [5.13, 7.216, 13.79], [4.086, 4.2, 12.672], [9.912, 3.365, 12.085], [0.567, 2.237, 15.439], [7.119, 3.628, 16.832], [9.114, 2.763, 17.382], [8.131, 7.487, 14.377], [0.085, 0.847, 17.823]]}, "structure_after_r2SCAN": {"cell_angstrom": [10.5, 10.5, 30.0], "elements": "O O O O O Si O Si O O O O Si O Si O Si O Si O O O O Si O Si Si Si O Si O O O Si O Si Si O Si Si O O Si O O Si O Si O O O O O O O Si Si O O O O Si O O O O O O Si O O Si O O O O Hf O Hf Hf Hf Hf O O O O O O O Hf O O O O O O Hf O Hf Hf O O O O O O Hf O O O O Hf O Hf O O O Hf O Hf O O O O Hf O O O O O Hf Hf Hf O O Hf Hf O O Hf O Hf Hf Hf O O Pa O Pa O O Pa O O O Pa O V V O Pa O O O O O O O Pa O O O", "tags": "1110100010101001100111111110100100011111110100100011001110100000010000101121112222212122212111212212111121221121212122222211221222121111121121121111111111111111111111111111", "positions_angstrom": [[5.518, 1.109, 10.556], [2.451, 7.692, 9.964], [6.746, 8.06, 11.75], [7.817, 4.798, 8.11], [9.15, 5.009, 10.311], [1.522, 1.25, 6.359], [5.402, 3.393, 7.853], [4.64, 0.647, 6.49], [9.234, 8.231, 17.067], [2.52, 8.545, 5.539], [4.026, 4.566, 9.933], [1.077, 5.396, 6.84], [4.96, -0.021, 9.503], [9.558, 6.74, 8.071], [8.636, 4.002, 6.954], [9.446, 0.972, 9.364], [2.913, 7.833, 11.507], [3.071, 0.876, 6.245], [10.462, 2.067, 8.713], [4.216, 8.733, 11.831], [8.52, -0.251, 15.46], [7.455, 6.872, 9.542], [5.834, 9.611, 13.681], [8.525, 4.212, 11.603], [2.211, 7.636, 20.762], [0.639, 9.503, 12.857], [5.511, 8.319, 12.746], [1.106, 8.886, 6.257], [8.088, 5.327, 12.682], [4.436, 5.568, 5.858], [0.708, 10.421, 5.796], [0.672, 2.761, 9.955], [4.964, 9.688, 5.857], [10.241, 6.297, 6.652], [1.336, 2.779, 5.754], [5.487, 0.644, 14.135], [3.276, 4.81, 11.357], [8.559, 9.116, 10.093], [6.688, 1.691, 11.549], [9.129, 0.017, 10.642], [3.348, 6.333, 11.928], [1.679, 8.39, 12.337], [2.011, 4.146, 6.386], [10.414, 10.22, 11.587], [1.316, 8.785, 7.883], [4.153, 4.334, 8.338], [1.666, 2.366, 12.466], [5.995, 3.208, 6.329], [0.04, 7.7, 5.874], [4.352, 5.691, 7.479], [10.223, 8.778, 13.967], [6.505, 5.005, 18.364], [7.597, 3.036, 6.223], [9.241, 5.176, 5.984], [3.351, 10.056, 9.586], [0.807, 3.264, 11.468], [7.161, 8.309, 10.206], [9.753, 3.099, 7.695], [2.103, 0.149, 20.814], [5.626, 4.54, 5.464], [3.855, 8.33, 7.778], [4.02, 8.399, 6.148], [4.667, 7.1, 5.412], [5.421, 1.825, 5.725], [1.115, 1.322, 7.904], [5.964, 9.194, 9.538], [2.792, 3.655, 7.739], [5.012, 0.698, 8.075], [2.661, 8.774, 8.8], [3.067, 4.83, 5.344], [1.676, 4.62, 11.284], [8.626, 5.834, 9.04], [5.376, 8.304, 20.766], [6.45, 5.026, 14.754], [1.81, 1.663, 24.387], [7.364, 2.653, 19.158], [3.665, 9.059, 20.301], [3.82, 4.983, 18.44], [7.059, 8.06, 23.96], [1.808, 5.474, 22.865], [0.059, 8.062, 23.962], [0.06, 2.81, 23.962], [7.06, 6.587, 22.572], [8.564, 0.168, 20.628], [0.058, 9.312, 22.378], [9.291, 4.84, 17.894], [0.06, 1.339, 22.572], [5.31, 6.915, 24.386], [0.06, 4.062, 22.379], [2.05, 1.996, 14.331], [8.807, 9.354, 24.333], [2.575, 1.505, 16.704], [4.019, 6.272, 16.06], [8.699, 7.888, 20.204], [8.808, 1.663, 24.386], [0.077, 6.514, 19.233], [3.56, 8.06, 23.963], [7.058, 1.338, 22.572], [6.852, 4.234, 20.249], [5.308, 5.474, 22.864], [7.178, 6.642, 16.561], [3.88, 7.474, 18.894], [5.303, 5.481, 20.76], [6.787, 7.727, 18.61], [1.809, 6.914, 24.388], [0.684, 9.356, 19.168], [5.308, 0.225, 22.862], [8.809, 6.913, 24.387], [7.266, 2.614, 15.123], [1.723, 4.993, 20.635], [3.557, 4.06, 22.381], [8.619, 1.183, 18.876], [7.058, 9.311, 22.376], [3.15, 3.451, 17.308], [3.557, 9.31, 22.379], [5.243, 2.879, 20.555], [1.806, 9.355, 24.336], [1.808, 0.225, 22.863], [0.059, 6.588, 22.573], [8.809, 0.226, 22.861], [5.309, 1.664, 24.387], [5.308, 4.106, 24.338], [5.16, 0.286, 20.541], [8.71, 5.035, 20.548], [7.059, 2.81, 23.962], [3.559, 1.338, 22.573], [4.743, 3.703, 16.041], [3.559, 6.587, 22.576], [7.057, 4.061, 22.379], [1.806, 4.105, 24.339], [8.648, 6.714, 18.363], [8.809, 5.474, 22.863], [7.095, 9.12, 20.16], [2.944, 2.418, 19.319], [3.473, -0.171, 18.643], [-0.263, 3.631, 16.359], [5.22, 6.581, 17.705], [8.808, 4.104, 24.336], [1.156, 3.804, 17.811], [0.028, 4.443, 19.661], [5.309, 9.356, 24.335], [3.415, 5.939, 20.184], [0.247, 8.069, 20.507], [3.559, 2.81, 23.963], [-0.184, 2.311, 19.672], [6.036, 1.66, 13.03], [0.018, 9.93, 15.769], [1.336, 0.09, 13.846], [1.36, 0.864, 19.04], [5.103, 8.563, 16.694], [9.231, 5.005, 15.2], [3.881, -0.196, 16.551], [7.287, 3.194, 11.247], [2.345, 3.851, 15.264], [5.874, 0.469, 15.73], [4.263, 5.22, 14.413], [7.961, 0.7, 11.528], [7.935, 5.839, 14.377], [4.58, 1.725, 19.617], [2.002, 9.371, 16.305], [7.267, 8.811, 16.298], [3.876, 0.897, 14.363], [5.048, 1.993, 17.969], [7.34, 10.213, 18.285], [5.143, 7.085, 13.69], [4.009, 4.048, 12.596], [9.832, 3.419, 12.136], [0.308, 1.983, 15.287], [6.856, 3.384, 16.727], [8.839, 2.478, 17.098], [7.908, 7.495, 14.35], [-0.242, 0.544, 17.637]]}, "run_times": ["melt and quench of 2 cells with the learned potential PET-MAD, 64 runs (172 atoms): 1,989 to 6,439 s each on 4 vCPUs (AMD EPYC, Intel Xeon).", "r²SCAN relaxation, 128 runs (172 atoms): 423 to 2,079 s each on 16 vCPUs (AMD EPYC, Intel Xeon).", "HSE06 single point, 4 runs (172 atoms): 623 to 1,666 s each on 16 vCPUs (AMD EPYC, Intel Xeon)."]}